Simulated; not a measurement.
{"formula": "ScMg5Pd4", "space_group": "P4/mmm", "property": "relaxed structure and formation energy", "method": {"name": "r²SCAN", "program": "dft", "known_error": "On alloys and other crystals with few anions or none in our tests, it missed measured formation enthalpies by 0.05 eV per atom and volumes by 1.5% on average. Its competing phases and elements may have used any of our builds. Put on one zero, their energies agreed within 0.13 meV per atom in nine of ten, but about one magnetic run in fifty ended in another state."}, "notes": ["A learned potential took the relaxation's first steps, and DFT finished it. No distortion of lower symmetry was looked for, except any that an order of spins or orbitals brings, so the crystal may be unstable against one.", "The hull is built from a list of measured and predicted phases of these elements, in the same method. Most of those were relaxed by a learned potential and then loosely by DFT, which in a few left the potential's cell as it was.", "In our tests the cohesive energies of 22 transition metals missed by 0.4 eV per atom on average, and a compound carries its elements' errors in proportion.", "The states at the Fermi level are averaged over about 0.1 eV.", "A label such as Mg1 counts that element's sites, in the structure's order.", "The formation energy is relative to hcp Sc (ferromagnetic in r²SCAN, unlike the real metal; the moments lower that metal by about 40 meV per Sc atom), hcp Mg and fcc Pd (ferromagnetic in r²SCAN, unlike the real metal; the moments lower that metal by about 10 meV per Pd atom).", "Our list of phases has no other structure of this formula, so none was compared."], "caution": "Some of these results are doubtful; see the notes after them.", "values": {"formation_energy_eV_per_atom": -0.572, "energy_above_hull_meV_per_atom": 77, "cohesive_energy_eV_per_atom": 3.47, "band_gap_eV": 0.0, "states_at_fermi_level_per_eV_per_atom": 0.44, "unenhanced_sommerfeld_coefficient_mJ_per_K2_per_mol_of_atoms": 1.04, "density_g_per_cm3": 5.72, "volume_Å3_per_atom": 17.21, "magnetic_order": "antiferromagnetic", "kind_of_order_is_decided_in_this_method": false, "net_moment_μB_per_formula_unit": 0.0, "dimensions_of_bonding": 3, "is_polar": false, "nearest_neighbours_Å": {"Mg–Pd": 2.72, "Sc–Mg": 3.18}, "neighbours": {"Sc": "8 Mg at 3.18 Å and 4 Sc at 3.22 Å [cuboctahedron]", "Mg1": "8 Pd at 2.74 Å and 6 Mg (2 at 3.06 and 4 at 3.22 Å)", "Mg2": "4 Pd at 2.72 Å, 5 Mg (1 at 3.03 and 4 at 3.22 Å) and 4 Sc at 3.18 Å", "Mg3": "8 Pd (4 at 2.74 and 4 at 2.75 Å) and 6 Mg (1 at 3.03, 1 at 3.06 and 4 at 3.22 Å)", "Pd1": "8 Mg (4 at 2.72 and 4 at 2.75 Å) and 1 Pd at 3.07 Å", "Pd2": "8 Mg at 2.74 Å and 6 Pd (1 at 3.06, 1 at 3.07 and 4 at 3.22 Å)"}, "shortest_distances_of_other_pairs_Å": {"Sc–Pd": 3.72}, "lowest_mixture_of_other_formulas": [{"formula": "Mg2Pd", "space_group": "Fd-3m", "share_of_atoms": 0.6, "formation_energy_eV_per_atom": -0.528, "structure_is_from": "the Materials Project"}, {"formula": "ScMgPd2", "space_group": "Fm-3m", "share_of_atoms": 0.4, "formation_energy_eV_per_atom": -0.831, "structure_is_from": "the Materials Project"}], "energy_above_that_mixture_meV_per_atom": 77}, "structure": {"cell": {"a": 3.217, "c": 16.623}, "sites": [["Sc", "1a", 0, 0, 0], ["Mg", "1d", 0.5, 0.5, 0.5], ["Mg", "2h", 0.5, 0.5, 0.1341], ["Mg", "2h", 0.5, 0.5, 0.3161], ["Pd", "2g", 0, 0, 0.2236], ["Pd", "2g", 0, 0, 0.4081]], "relaxed_in": "r²SCAN", "before_relaxation": {"source": "a calculated one from the Alexandria database", "space_group": "P4/mmm", "cell": {"a": 3.25, "c": 16.618}, "sites": [["Sc", "1a", 0, 0, 0], ["Mg", "1d", 0.5, 0.5, 0.5], ["Mg", "2h", 0.5, 0.5, 0.132], ["Mg", "2h", 0.5, 0.5, 0.3149], ["Pd", "2g", 0, 0, 0.2217], ["Pd", "2g", 0, 0, 0.4075]]}}, "notes_on_the_results": {"notes": ["The magnetic order is undecided, since the lowest states are too close to rank with confidence. DFT often gives a metal weak moments that the real one lacks, so this one's may not be real."]}, "run_times": {"relaxation_and_ground_state": ["The learned potential PET-MAD, first guess at the structure, which DFT may not use (10 atoms): 13 s on 4 vCPUs (AMD EPYC).", "r²SCAN single point, 9 runs (10 atoms): from 12 s (256 k-points, light settings) to 58 s (484 k-points, spin-polarised) on 4 vCPUs (Intel Xeon), summing to 4.2 min.", "r²SCAN single point, 8 runs (spin-polarised): from 13 s (20 atoms, 128 k-points, light settings) to 2.8 min (40 atoms, 242 k-points) on 16 vCPUs (Intel Xeon), summing to 8.5 min.", "r²SCAN relaxation, 3 runs (10 atoms, 6 steps): from 11 s (484 k-points) to 31 s (484 k-points, spin-polarised) on 16 vCPUs (Intel Xeon), summing to 55 s.", "r²SCAN single point, 2 runs (20 atoms, 128 k-points, spin-polarised, light settings): 28 to 48 s each on 16 vCPUs (Intel Xeon).", "r²SCAN single point with band energies (20 atoms, 484 k-points, bands at 108 k-points, spin-polarised): 1.9 min on 16 vCPUs (Intel Xeon).", "Together these used 3.6 vCPU-hours."]}}